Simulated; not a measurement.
{"formula": "KGdMo2O8", "space_group": "P-1", "property": "Raman spectrum", "method": {"name": "harmonic modes at Γ, from force constants by displacements in r²SCAN, and Raman tensors by perturbation theory in PBEsol, with Placzek's formula for a powder's areas at 532 nm and 300 K, off resonance", "program": "The DFT code, with our own scripts for the modes, their symmetries and their areas", "known_error": "In our tests on 11 magnets with a gap, ten of them with a U, half of 62 measured Raman lines were met within 1.2%, and nine in ten within 3.8%."}, "notes": ["Strongest means of largest area. Widths aren't calculated, and a narrow line may stand taller.", "At third order the DFT code takes a magnet only in a GGA without a U, whose gap is usually far too narrow, and the response may then be several times too large. So the lines' areas, the permittivity and any longitudinal frequency are unsettled, and nothing that rests on them counts as a value.", "Only a few kinds of bond are examined in naming a mode's motion, so it may also stretch others.", "Scattering by magnons is left out.", "The remaining notes are on the crystal's structure and ground state.", "In a wide-gap oxide of Ti, V, Nb, Ta, Mo or W, the gap in r²SCAN is typically 0 to 15% below the measured edge of absorption, by our tests.", "r²SCAN can choose the wrong magnetic order, or give one to a crystal that really has none."], "caution": "Some of these results are doubtful; see the notes after them.", "values": {"lines_allowed_by_symmetry": 36, "strongest_line_cm-1": null, "strongest_line_percent_of_area": null, "strongest_line_efficiency_1e-9_per_cm_per_sr": null, "total_efficiency_1e-9_per_cm_per_sr": null, "lines": [{"frequency_cm-1": 68, "symmetry": "Ag", "area_percent_of_strongest": null, "kinetic_energy_and_motion": "Mo 49%, O 36%; shifts MoO₄ groups"}, {"frequency_cm-1": 83, "symmetry": "Ag", "area_percent_of_strongest": null, "kinetic_energy_and_motion": "Mo 53%, O 26%, Gd 20%; shifts MoO₄ groups"}, {"frequency_cm-1": 98, "symmetry": "Ag", "area_percent_of_strongest": null, "kinetic_energy_and_motion": "K 46%, O 20%, Gd 19%"}, {"frequency_cm-1": 105, "symmetry": "Ag", "area_percent_of_strongest": null, "kinetic_energy_and_motion": "Gd 51%, Mo 30%, O 18%"}, {"frequency_cm-1": 106, "symmetry": "Ag", "area_percent_of_strongest": null, "kinetic_energy_and_motion": "Gd 39%, K 34%, O 15%"}, {"frequency_cm-1": 112, "symmetry": "Ag", "area_percent_of_strongest": null, "kinetic_energy_and_motion": "Mo 41%, O 31%, Gd 23%"}, {"frequency_cm-1": 131, "symmetry": "Ag", "area_percent_of_strongest": null, "kinetic_energy_and_motion": "K 65%, Gd 16%"}, {"frequency_cm-1": 133, "symmetry": "Ag", "area_percent_of_strongest": null, "kinetic_energy_and_motion": "O 45%, Gd 29%"}, {"frequency_cm-1": 141, "symmetry": "Ag", "area_percent_of_strongest": null, "kinetic_energy_and_motion": "O 38%, Mo 31%, Gd 30%"}, {"frequency_cm-1": 143, "symmetry": "Ag", "area_percent_of_strongest": null, "kinetic_energy_and_motion": "Mo 52%, O 39%; shifts MoO₄ groups"}, {"frequency_cm-1": 148, "symmetry": "Ag", "area_percent_of_strongest": null, "kinetic_energy_and_motion": "Mo 36%, Gd 29%, O 28%"}, {"frequency_cm-1": 161, "symmetry": "Ag", "area_percent_of_strongest": null, "kinetic_energy_and_motion": "O 33%, Mo 32%, Gd 25%"}, {"frequency_cm-1": 171, "symmetry": "Ag", "area_percent_of_strongest": null, "kinetic_energy_and_motion": "K 44%, O 42%"}, {"frequency_cm-1": 186, "symmetry": "Ag", "area_percent_of_strongest": null, "kinetic_energy_and_motion": "O 42%, K 39%, Mo 16%"}, {"frequency_cm-1": 205, "symmetry": "Ag", "area_percent_of_strongest": null, "kinetic_energy_and_motion": "O 79%; turns MoO₄ groups"}, {"frequency_cm-1": 221, "symmetry": "Ag", "area_percent_of_strongest": null, "kinetic_energy_and_motion": "O 96%; turns MoO₄ groups"}, {"frequency_cm-1": 245, "symmetry": "Ag", "area_percent_of_strongest": null, "kinetic_energy_and_motion": "O 91%; turns MoO₄ groups"}, {"frequency_cm-1": 259, "symmetry": "Ag", "area_percent_of_strongest": null, "kinetic_energy_and_motion": "O 87%; turns MoO₄ groups"}, {"frequency_cm-1": 280, "symmetry": "Ag", "area_percent_of_strongest": null, "kinetic_energy_and_motion": "O 87%; bends MoO₄ groups"}, {"frequency_cm-1": 304, "symmetry": "Ag", "area_percent_of_strongest": null, "kinetic_energy_and_motion": "O 90%; bends MoO₄ groups"}, {"frequency_cm-1": 324, "symmetry": "Ag", "area_percent_of_strongest": null, "kinetic_energy_and_motion": "O 98%; bends MoO₄ groups"}, {"frequency_cm-1": 337, "symmetry": "Ag", "area_percent_of_strongest": null, "kinetic_energy_and_motion": "O 95%; bends MoO₄ groups"}, {"frequency_cm-1": 353, "symmetry": "Ag", "area_percent_of_strongest": null, "kinetic_energy_and_motion": "O 92%; bends MoO₄ groups"}, {"frequency_cm-1": 383, "symmetry": "Ag", "area_percent_of_strongest": null, "kinetic_energy_and_motion": "O 94%; bends MoO₄ groups"}, {"frequency_cm-1": 396, "symmetry": "Ag", "area_percent_of_strongest": null, "kinetic_energy_and_motion": "O 95%; bends MoO₄ groups"}, {"frequency_cm-1": 401, "symmetry": "Ag", "area_percent_of_strongest": null, "kinetic_energy_and_motion": "O 94%; bends MoO₄ groups"}, {"frequency_cm-1": 407, "symmetry": "Ag", "area_percent_of_strongest": null, "kinetic_energy_and_motion": "O 96%; bends MoO₄ groups"}, {"frequency_cm-1": 408, "symmetry": "Ag", "area_percent_of_strongest": null, "kinetic_energy_and_motion": "O 96%; bends MoO₄ groups"}, {"frequency_cm-1": 719, "symmetry": "Ag", "area_percent_of_strongest": null, "kinetic_energy_and_motion": "O 82%, Mo 18%; stretches Mo–O antisymmetrically"}, {"frequency_cm-1": 728, "symmetry": "Ag", "area_percent_of_strongest": null, "kinetic_energy_and_motion": "O 82%, Mo 17%; stretches Mo–O antisymmetrically"}, {"frequency_cm-1": 766, "symmetry": "Ag", "area_percent_of_strongest": null, "kinetic_energy_and_motion": "O 81%, Mo 19%; stretches Mo–O antisymmetrically"}, {"frequency_cm-1": 810, "symmetry": "Ag", "area_percent_of_strongest": null, "kinetic_energy_and_motion": "O 84%, Mo 16%; stretches Mo–O antisymmetrically"}, {"frequency_cm-1": 869, "symmetry": "Ag", "area_percent_of_strongest": null, "kinetic_energy_and_motion": "O 92%; stretches Mo–O"}, {"frequency_cm-1": 910, "symmetry": "Ag", "area_percent_of_strongest": null, "kinetic_energy_and_motion": "O 81%, Mo 19%; stretches Mo–O antisymmetrically"}, {"frequency_cm-1": 947, "symmetry": "Ag", "area_percent_of_strongest": null, "kinetic_energy_and_motion": "O 92%; stretches Mo–O"}, {"frequency_cm-1": 974, "symmetry": "Ag", "area_percent_of_strongest": null, "kinetic_energy_and_motion": "O 86%; stretches Mo–O"}], "optical_modes_by_where_symmetry_allows_them": {"Raman": "36Ag", "infrared": "33Au"}, "mean_electronic_permittivity_in_PBEsol": null}, "structure": {"cell": {"a": 5.286, "b": 6.914, "c": 10.677, "alpha": 93.98, "beta": 103, "gamma": 112.46}, "sites": [["K", "2i", 0.19, 0.3055, 0.0567], ["Gd", "2i", 0.3075, 0.1866, 0.4382], ["Mo", "2i", 0.0424, 0.4279, 0.6714], ["Mo", "2i", 0.4249, 0.0618, 0.7832], ["O", "2i", 0.0544, 0.3573, 0.306], ["O", "2i", 0.175, 0.0595, 0.6295], ["O", "2i", 0.2387, 0.4102, 0.8185], ["O", "2i", 0.2544, 1.0018, 0.9042], ["O", "2i", 0.2727, 0.8124, 0.4147], ["O", "2i", 0.2827, 0.4831, 0.5679], ["O", "2i", 0.2882, 0.6945, 0.1579], ["O", "2i", 0.4301, 0.1267, 0.2493]], "relaxed_in": "r²SCAN", "starting_structure": "a calculated one from the Materials Project"}, "ground_state": {"method": "r²SCAN", "program": "dft", "energy_above_hull_meV_per_atom": 0, "magnetic_order": "antiferromagnetic", "kind_of_order_is_decided_in_this_method": false}, "notes_on_the_results": {"notes": ["By the unsettled areas, the line of largest area, at 869 cm⁻¹ and of symmetry Ag, has an efficiency of 269 × 10⁻⁹ per cm and steradian, and 17% of the area of all the lines. Together, they have 1583 × 10⁻⁹ per cm and steradian.", "The line at 974 cm⁻¹ is 83% as strong as the strongest, so a small error could make them change places.", "In the vibration at 869 cm⁻¹, with the largest move of an atom taken as 0.1 Å, the first-order changes of length include −0.02 to +0.11 Å for Mo–O (1.72 to 1.86 Å long, and changing most at 1.76), −0.08 to −0.03 Å for Gd–O (2.31 to 2.51 Å long, and changing most at 2.40) and −0.03 to +0.01 Å for K–O (2.64 to 3.01 Å long, and changing most at 2.94).", "For the three strongest lines by the unsettled areas, the sites with at least 15% of the kinetic energy are: O1 (39%) and O6 (17%) in the Ag line at 869 cm⁻¹; O3 (40%) and O4 (31%) in the Ag line at 974 cm⁻¹; O5 (25%), O1 (25%) and O6 (16%) in the Ag line at 324 cm⁻¹. An element's sites are numbered in the structure's order.", "A separate calculation of its harmonic spectrum, by frozen waves, found no imaginary mode at its own wavevectors.", "The remaining notes are on the crystal's structure and ground state.", "The magnetic order is undecided, since the lowest states are too close to rank with confidence."]}, "run_times": {"this_property": ["r²SCAN finite-difference Γ-point phonons with their ground state (24 atoms, 30 k-points, spin-polarised): 26 min on 16 vCPUs (AMD EPYC).", "PBEsol single point (24 atoms, 30 k-points, spin-polarised): 59 s on 4 vCPUs (Intel Xeon).", "PBEsol single point (24 atoms, 126 k-points, spin-polarised): 75 s on 16 vCPUs (Intel Xeon).", "PBEsol DFPT Raman tensors and χ⁽²⁾ with their ground state (24 atoms, 18 k-points, 144-point k-mesh for the field's response in a reduced basis, spin-polarised): 68 min on 32 vCPUs (Intel Xeon).", "PBEsol single point with band energies, 3 runs (24 atoms, 126 k-points, spin-polarised): from 57 s (bands at 30 k-points) to 2.7 min (bands at 116 k-points) on 16 vCPUs (Intel Xeon), summing to 5.2 min.", "Together these used 45 vCPU-hours."]}}